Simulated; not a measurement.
{"formula": "HoIrSi3", "space_group": "I4mm", "property": "Seebeck coefficient against doping and temperature", "of": {"carriers": "electrons"}, "method": {"name": "Boltzmann equation at a constant relaxation time, on r²SCAN's bands with spin–orbit coupling", "program": "VASP 6.6.1 and BoltzTraP2 26.3.1", "known_error": "In our tests on six undoped semimetals at 300 K, it had the wrong sign in four, and missed the measured coefficients by 9 to 177 μV/K. In later tests with our DFT code on ScAs and WSi₂, whose bands overlap by over 1 eV, it had the right signs, and missed their small coefficients by up to 7 μV/K. Our only test on a doped crystal whose bands overlap by over 0.1 eV in r²SCAN was Cu₃SbSe₄, which is really a semiconductor, and there it missed measured coefficients by up to 340 μV/K."}, "notes": ["The bands are VASP's, with its own PAW files, since our DFT code can't give spin–orbit coupling with the PAW files that we made to hold 4f in the core. So their gap without the coupling can differ from the ground state's.", "Each mass is that of one parabolic band with as many electrons and the same conductivity or Seebeck coefficient. Those are of the electrons alone, and count the undoped crystal's own among them.", "The values without an axis are for grains of all orientations side by side.", "While one sign of carrier conducts, the coefficient depends on how the relaxation time changes with energy, and not on its length. The second set of values has scattering in proportion to the density of states, which in doped crystals missed measurements by more, nearly always falling short, and sometimes had the wrong sign. Among undoped semimetals it had the measured sign in CoSi, NbP, NbAs, TaAs and ScAs, but on r²SCAN's bands not in Fe₂VAl.", "Doping only moves the Fermi level in the static crystal's bands, which is crude at 10²¹ per cm³. Phonon drag and polarons are left out, and whether the crystal can be so doped or so heated isn't calculated.", "The remaining notes are on the crystal's structure and ground state.", "Ho is calculated as trivalent, with its 4f electrons held in the core, so their moment and levels are left out. Its PAW file is pslibrary's, regenerated with an added f projector that was set by agreement with VASP.", "The ground state's values with spin–orbit coupling are our DFT code's without it, plus the changes that VASP finds in r²SCAN, since our DFT code can't add it with our PAW files that hold 4f electrons in the core."], "caution": "Some of these results are doubtful; see the notes after them.", "values": {"net_doping_per_cm3": [1e+18, 1e+19, 1e+20, 1e+21], "seebeck_coefficient_microvolt_per_K": {"300 K": [2, 2, 2, 1], "600 K": [3, 3, 3, 2], "900 K": [4, 4, 4, 3]}, "seebeck_coefficient_with_scattering_by_density_of_states_microvolt_per_K": {"300 K": [7, 7, 7, 3], "600 K": [10, 10, 11, 11], "900 K": [14, 14, 14, 15]}, "seebeck_coefficient_by_axis_microvolt_per_K": {"a": {"300 K": [1, 1, 1, -1], "600 K": [1, 1, 1, -1], "900 K": [1, 1, 1, -1]}, "c": {"300 K": [4, 4, 4, 4], "600 K": [7, 7, 7, 8], "900 K": [11, 11, 11, 12]}}, "conductivity_over_relaxation_time_1e18_per_ohm_m_s": {"300 K": [340, 340, 340, 340], "600 K": [350, 350, 350, 340], "900 K": [350, 350, 350, 340]}, "conductivity_over_relaxation_time_by_axis_1e18_per_ohm_m_s": {"a": {"300 K": [340, 340, 340, 340], "600 K": [350, 350, 350, 350], "900 K": [350, 350, 350, 350]}, "c": {"300 K": [340, 340, 340, 330], "600 K": [340, 340, 340, 330], "900 K": [340, 340, 340, 330]}}, "undoped_seebeck_coefficient_microvolt_per_K": {"300 K": 2, "600 K": 3, "900 K": 4}, "undoped_seebeck_coefficient_with_scattering_by_density_of_states_microvolt_per_K": {"300 K": 7, "600 K": 10, "900 K": 14}, "undoped_seebeck_coefficient_by_axis_microvolt_per_K": {"a": {"300 K": 1, "600 K": 1, "900 K": 1}, "c": {"300 K": 4, "600 K": 7, "900 K": 11}}, "undoped_conductivity_over_relaxation_time_1e18_per_ohm_m_s": {"300 K": 340, "600 K": 350, "900 K": 350}, "undoped_conductivity_over_relaxation_time_by_axis_1e18_per_ohm_m_s": {"a": {"300 K": 340, "600 K": 350, "900 K": 350}, "c": {"300 K": 340, "600 K": 340, "900 K": 340}}, "undoped_carriers_of_each_sign_per_cm3": {"300 K": 3.4e+21, "600 K": 3.5e+21, "900 K": 3.5e+21}, "fermi_level_above_the_conduction_band_bottom_eV": {"300 K": [1.26, 1.26, 1.27, 1.33], "600 K": [1.26, 1.26, 1.27, 1.33], "900 K": [1.26, 1.26, 1.27, 1.33]}, "conductivity_mass_in_electron_masses": {"300 K": [0.49, 0.49, 0.49, 0.53], "600 K": [0.49, 0.49, 0.5, 0.53], "900 K": [0.5, 0.5, 0.5, 0.54]}, "seebeck_mass_in_electron_masses": {"300 K": [0.67, 0.67, 0.68, 0.71], "600 K": [0.67, 0.67, 0.67, 0.69], "900 K": [0.67, 0.67, 0.67, 0.69]}, "overlap_of_these_bands_eV": 1.96}, "structure": {"cell": {"a": 4.156, "c": 9.771}, "sites": [["Ho", "2a", 0, 0, 0], ["Ir", "2a", 0, 0, 0.3451], ["Si", "2a", 0, 0, 0.5821], ["Si", "4b", 0, 0.5, 0.232]], "relaxed_in": "r²SCAN", "starting_structure": "a calculated one from the Materials Project"}, "ground_state": {"method": "r²SCAN", "program": "our DFT code", "energy_above_hull_meV_per_atom": 15, "magnetic_order_without_4f_moments": "none"}, "notes_on_the_results": {"notes": ["The undoped crystal's own electrons and holes change the coefficient by 10 μV/K or more up to 10²¹ per cm³ at 300 K, up to 10²¹ at 600 K and up to 10²¹ at 900 K, and the second set's often at heavier doping and lower temperature too. Those values, of which some even have their sign reversed, hang on the overlap, and on giving electrons and holes the same relaxation time. In our DFT code and without spin–orbit coupling, HSE06 gives these bands no gap.", "The bands have an overlap of 1.96 eV, against an overlap of 1.92 eV without spin–orbit coupling. A narrow gap or an overlap can change much with the method, and these results with it. The 4f electrons of Ho are held in the core. That leaves out their moments, which would scatter the carriers, and their levels, which may lie in the gap and trap them.", "Within 0.3 eV of their bottom, the conduction bands have minima at a point near k = (0.27, 0, 0) (4 valleys, in one spin–orbit branch). Here k is in the reciprocal axes of the conventional cell. Valleys with a barrier of under 15 meV between them count as one. Where the coupling parts the spins, a valley that is named for a point may lie beside it.", "BoltzTraP2 interpolated the bands from 817 k-points that symmetry leaves distinct, and misses further points in and around the overlap by about 4 meV.", "If the real crystal has a gap, even HSE06 may leave it too narrow or closed, since the structure was relaxed without one, which can move the bonds that set it.", "The undoped values hang on the overlap, and the coefficient above all on the assumption that electrons and holes have the same relaxation time.", "No doping that was calculated gives the coefficient the carriers' own sign, so they have no power factor."]}, "run_times": {"this_property": ["VASP, r²SCAN single point, 2 runs (5 atoms): 29 s (75 k-points, light settings) and 86 s (512 k-points) on 4 vCPUs (AMD EPYC).", "VASP, r²SCAN single point with band energies (5 atoms, 512 k-points, bands at 153 k-points): 2.3 min on 4 vCPUs (AMD EPYC).", "VASP, r²SCAN+SOC single point with band energies, 4 runs (5 atoms, 600 k-points): from 9.7 min (bands at 60 k-points) to 19 min (bands at 262 k-points) on 16 vCPUs (AMD EPYC), summing to 59 min.", "BoltzTraP2, band interpolation and Boltzmann transport (5 atoms, 12 bands, 817 irreducible k-points): 64 s on 4 vCPUs (AMD EPYC).", "BoltzTraP2, band interpolation and search for valleys (5 atoms, 12 bands, 817 irreducible k-points): 54 s on 4 vCPUs (AMD EPYC).", "Together these used 16 vCPU-hours."]}}